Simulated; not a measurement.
{"formula": "V3Cr", "space_group": "R-3m", "property": "magnetic ordering temperature, exchange couplings and magnons", "method": {"name": "r²SCAN linear response, with a classical Monte Carlo", "program": "The DFT code and UppASD 6.0.2"}, "notes": ["The spins are turned slightly, with all the electrons free to relax, and the energy is mapped on E = −Σ J e·e over pairs of unit vectors, so a positive J favours parallel spins.", "The Curie–Weiss temperature is much rougher than an ordering temperature, and can have the wrong sign where couplings compete.", "A coupling's neighbours are the number of such pairs that an atom of its first site has, on average.", "An element's sites are numbered as they come in the structure.", "The remaining notes are on the crystal's structure and ground state.", "r²SCAN can give a metal moments that are too large, or that the real one lacks, and can choose the wrong order."], "caution": "Some of these results are doubtful; see the notes after them.", "structure": {"cell": {"a": 4.081, "c": 10.854}, "sites": [["V", "3a", 0, 0, 0], ["V", "6c", 0, 0, 0.2508], ["Cr", "3b", 0, 0, 0.5]], "relaxed_in": "r²SCAN", "starting_structure": "a calculated one from the Alexandria database"}, "values": {"neel_temperature_K": 874, "mean_field_temperature_K": 1190, "curie_weiss_temperature_K": -1440, "model_keeps_the_order": true, "magnon_bandwidth_meV": 731, "fastest_magnon_speed_km_per_s": 230, "mean_spins_with_what_they_induce_μB": {"V2": 0.75, "Cr": 1.22}, "chief_couplings": [{"pair": "V2–Cr", "distance_Å": 2.53, "neighbours": 3, "spins": "opposed", "J_meV": -67.6}, {"pair": "V2–Cr", "distance_Å": 2.71, "neighbours": 1, "spins": "parallel", "J_meV": -20.1}, {"pair": "V2–Cr", "distance_Å": 4.9, "neighbours": 6, "spins": "parallel", "J_meV": 3.5}, {"pair": "V2–V2", "distance_Å": 2.96, "neighbours": 3, "spins": "opposed", "J_meV": -8.0}, {"pair": "V2–V2", "distance_Å": 2.98, "neighbours": 3, "spins": "parallel", "J_meV": -11.4}, {"pair": "V2–V2", "distance_Å": 4.08, "neighbours": 6, "spins": "parallel", "J_meV": -0.8}, {"pair": "V2–V2", "distance_Å": 5.05, "neighbours": 3, "spins": "opposed", "J_meV": -5.3}, {"pair": "V2–V2", "distance_Å": 5.05, "neighbours": 3, "spins": "parallel", "J_meV": -1.3}, {"pair": "Cr–Cr", "distance_Å": 4.08, "neighbours": 6, "spins": "parallel", "J_meV": -8.5}]}, "ground_state": {"method": "r²SCAN", "program": "dft", "energy_above_hull_meV_per_atom": null, "magnetic_order": "antiferromagnetic"}, "notes_on_the_results": {"notes": ["In this calculation it is a metal.", "All of one atom's couplings add up to: V2 +225, Cr +428 meV. In such a sum each counts as positive where it favours this order. The model fades them out between 12 and 24 Å, and each sum is of the faded ones, though the chief couplings are given whole. In the model, parallel spins lie 324 meV per spin above this order, with the structure held.", "In the model this order is stable against every small turn, so no spiral, canting or other order lies lower.", "Pairs with the small moments of V2 carry 92% of the couplings. Such moments change their size as they turn, which the model leaves out, so the temperatures are rough.", "The magnons are from linear spin-wave theory without anisotropy. The higher magnons would be broadened by the electrons' spin flips.", "The response is on a k-mesh of 864 points, with a smearing of 0.1 eV.", "A metal's distant couplings converge slowly. In our test on 142 metals of up to 16 atoms, by the force theorem, a k-mesh 1.5 times as fine, with the couplings faded out by 36 Å, changed the mean-field temperature by a median 1%. It changed those stiffnesses and magnon speeds that we would give as values by a median 3%, and one in ten by over 14%, and it reversed the order's stability against small turns in 9 of the metals.", "The remaining notes are on the crystal's structure and ground state.", "The energy above the hull isn't given, since it didn't pass our checks.", "The crystal's relaxation began in space group Fm-3m with 4 atoms in the primitive cell, and didn't keep that symmetry.", "Against the structure on which the magnetic orders were first compared, the lowest one's relaxation strains the crystal by up to 6.1%."]}, "run_times": {"this_property": ["r²SCAN single point (8 atoms, 196 k-points, spin-polarised, light settings): 17 s on 4 vCPUs (Intel Xeon).", "r²SCAN single point with exchange couplings (8 atoms, 864 k-points, spin-polarised): 9.5 min on 8 vCPUs (Intel Xeon).", "UppASD, classical Heisenberg Monte Carlo temperature scan with the model's ground state and spin waves (6 spins and 9,882 couplings per cell, supercells of some thousands of spins): 12 min on 4 vCPUs (AMD EPYC).", "Together these used 2.1 vCPU-hours."]}}